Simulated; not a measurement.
{"formula": "InAs", "space_group": "F-43m", "property": "relaxed structure and ground state", "method": {"name": "PBE", "program": "dft", "in_general": "The crystal is relaxed with density functional theory in a plane-wave PAW code, using PBE, a GGA functional, with spin. DFT starts from a learned potential's guess (PET-MAD or PET-OMat) where that lies near the starting structure, and from the starting structure too where the guess goes far. A few collinear magnetic orders are tried wherever a moment survives, and the relaxation keeps the starting symmetry unless such an order lowers it. All this is at 0 K, for perfectly ordered crystals, without zero-point energy, spin–orbit coupling, a Hubbard U or long-range dispersion forces."}, "values": {"volume_Å3_per_atom": 29.59, "density_g_per_cm3": 5.32, "formation_energy_eV_per_atom": -0.244, "band_gap_eV": 0.0, "magnetic_order": "none"}, "structure": {"cell": {"a": 6.186}, "sites": [["In", "4a", 0, 0, 0], ["As", "4c", 0.25, 0.25, 0.25]], "relaxed_in": "PBE", "starting_structure": "a measured one from the Crystallography Open Database", "before_relaxation": {"space_group": "F-43m", "cell": {"a": 6.048}, "sites": [["In", "4a", 0, 0, 0], ["As", "4c", 0.25, 0.25, 0.25]]}}, "measured": ["Measured at an unlisted temperature: a = 6.048 Å (Iandelli, Gazzetta Chimica Italiana 71, 58, 1941; COD 1537448). Cells that old were often given in kX units, and so may be 0.2% too short. The relaxed volume is 7.0% larger."], "notes_on_the_results": {"notes": ["Relaxed InAs: space group F-43m, 2 atoms in the primitive cell, 29.59 Å³ per atom, 5.32 g/cm³", "Neighbours: In has 4 As at 2.68 Å [InAs₄ tetrahedron]. As has 4 In at 2.68 Å.", "Formation energy: −0.244 eV per atom, from tetragonal In (space group I4/mmm) and grey As (space group R-3m).", "Magnetism: no moments survive from a start with parallel spins.", "Band gap (PBE): none, or under 0.05 eV, as the valence and conduction bands touch or nearly do. The density of states at the Fermi level, averaged over about 0.1 eV, is under 0.02 per eV per atom."]}, "run_times": {"this_calculation": ["The learned potential PET-MAD, first guess at the structure, which DFT may not use (2 atoms): 10 s on 4 vCPUs (AMD EPYC).", "PBE single point, 3 runs (2 atoms): from 2 s (6×6×6 k-mesh, spin-polarised) to 3 s (1,024 k-points, spin-polarised, light settings) on 4 vCPUs (Intel Xeon), summing to 7 s.", "PBE relaxation, 2 runs (2 atoms): 8 s (15×15×15 k-mesh, 2 steps) and 16 s (12×12×12 k-mesh, 5 steps) on 4 vCPUs (Intel Xeon).", "PBE single point with band energies, 3 runs (2 atoms, 9×9×9 k-mesh): from 2 s (bands at 2 k-points) to 8 s (bands at 376 k-points) on 4 vCPUs (Intel Xeon), summing to 14 s.", "Together these used 3.7 vCPU-minutes."]}}